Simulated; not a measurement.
{"film": "amorphous In–Ga–Zn oxide (In:Ga:Zn = 1:4:1)", "defect": "one added O", "series": "Added O atoms in amorphous In–Ga–Zn oxide (In:Ga:Zn = 1:4:1), from site to site", "method": "Plane-wave PAW DFT in our DFT code, at the one k-point (¼, ¼, ¼) and at the film's own fixed lattice. r²SCAN found the structures, with the middle of a smooth cutoff at 330 eV in the searches and then at 540 eV. HSE06, DD-PBE0 and HISS are single points at those structures, at 510 eV. DD-PBE0 has 1/ε∞ = 0.294 of exact exchange, by the film's calculated ε∞, and HISS is a double range-separated hybrid. An even number of electrons was relaxed without spin, and then tested for a lower magnetic state in r²SCAN, but in the hybrids only at a peroxide's saddles with a narrow gap. \"HSE06, relaxed\" is no single point, but has each structure converged again in HSE06. At each charge DFT relaxed starting structures about the site. Where a first round of those gave a form of the wanted sort, with an even number of electrons, a learned potential proposed more. The lowest form of that sort was taken, which needn't be the lowest in the cell. Where hops were searched, it then settled, step by step, into any lower minimum that it reaches with its charge kept, either over less than 0.2 eV or, if that minimum is no hop away, by a way no higher than its lowest hop. The film wasn't annealed about it. At −2 the added O is an oxide ion like the rest, and is taken to be the one that is left over when all O are matched to the perfect film's sites by the least movement. At 0 two O are bonded, as a peroxide. The first starts lay within about 3.5 Å of the chosen O, and were followed wherever they relaxed to. The charge −1, which has one hole within 4.2 Å of the added O, was searched from their forms. A single hole counts as trapped if two atoms have at least 0.45 of its spin in r²SCAN, by Hirshfeld's moments. r²SCAN tends to spread a hole, and to distort the film too little about it. It may find none where a hybrid would, and the hybrids' single points may bind one too weakly. That, or a missed form, would make the correlation energy U too low. So a hole was also relaxed in HSE06 directly, with the metals pushed back from one O near the defect, and the spin set there. It began from r²SCAN's lowest minimum, or from the form with no hole, and r²SCAN's starts may include its result. In \"HSE06, relaxed\", levels and comparisons between sites take the lower of the two forms, unless that hole went over 4.2 Å away. Where it's over 0.1 eV the lower, those comparisons leave out the other methods' values that involve this charge, as a film's means always do. They leave out those values in every method where HSE06's hole didn't stay at the defect, and r²SCAN's lies over 0.2 eV above one that spread or went elsewhere. A formation energy has the Fermi level at the same method's conduction edge, counts O from ½O₂ at rest, and has Kumagai and Oba's correction for a charge's images. A level (q/q′) is the Fermi level at which those charges' lowest forms tie. Unless they say otherwise, levels are counted from the same method's conduction edge in the perfect cell, with its atoms at rest, so a positive one is in the band. The valence edge is that cell's highest filled level, and a level under it means that the holes would rather be in the band. Two charges' forms may lie at different places, and what is calculated from both then includes the energy of that move. The edges are from a 2×2×2 mesh through Γ. Electrons that spread over more than a quarter of the atoms are the band's, and give no value. Atoms' charges and spins, lengths and harmonic wavenumbers are r²SCAN's, the last with all but the defect's own atoms held. A free energy adds the ideal gases, those atoms' modes and an O₂'s spin states, less the chosen O's three modes for each O of the film that those atoms include or replace, and no other change in the film's vibrations or edges. To see whether the glass itself had relaxed, each of r²SCAN's forms was undone and relaxed, which can miss a gain. A form one hop away wasn't, and may include one. It's the end of a hop that was recorded, and others may end lower. In, Ga and Zn count as bonded to O, F or N within 2.65, 2.35 and 2.5 Å, and to Cl within 0.35 more. Two anions are bonded within 2.1 Å, or 2.3 with Cl. A metal's count of O leaves out an added O₂. Its bond to O is broken or made if it passes that length by 0.15 Å on both sides. Coordinates are in Å from the middle of the defect's anions, or from the O that has most of a lone hole, as are a form's distances to the chosen site and to other forms. The film's change leaves out any atom that is added or taken out, with its bonds.", "film's_making": "The film is modelled by 8 cubic, periodic and stoichiometric cells of 174 atoms, with no surface and no hydrogen of their own. A learned potential cooled each from a melt, at 10 K/ps from 1,900 to 700 K, at no pressure. r²SCAN relaxed the cells to zero pressure, though a cube keeps a shear stress of about 1 GPa, and aged them: it put a vacancy (neutral, and +2) or a proton at each O, or a hydride beside each metal atom, relaxed, undid that and relaxed again, and kept any form that was over 0.04 eV lower with no O–O or metal–metal bond. A wider search can still find lower ones. A sputtered or ALD film isn't made so, and its structure may differ.", "known_errors": "At 30 sites of ten such defects in three compositions, r²SCAN's search was repeated with up to twice the starts and other random shakes. Of their 55 forms, 51 kept their energy within 0.05 eV. The other four differed by 0.3 to 0.5 eV (20 to 35% of r²SCAN's mean gap), two each way, so a search can miss a lower form. In cells four times as large, relaxed again in r²SCAN at the lower cutoff and with no new search, 55 formation energies moved by 0.13 eV, and 39 levels by 0.12 (root mean squares; both about 9% of that gap). Those of charged added O, of two holes and of two trapped electrons moved by up to 0.5. At the same structures, 16 r²SCAN levels differed in VASP by 0.04 eV, and 47 formation energies by 0.08 (root mean squares; 3 and 6% of that gap). From each method's conduction edge, 27 two-electron levels of added O, and of N, F or Cl in an O's place, lay on average 0.60 eV higher in r²SCAN than in the RPA with G₀W₀'s edge, and 0.42 higher in HSE06 (20 and 14% of G₀W₀'s gap). DD-PBE0's and HISS's differed from the RPA's by 2 and 4% of it (root mean squares).", "lab_check": "No energy or level of this defect in an amorphous film was compared with a measurement, so those and their trends with composition are unchecked. We found no sound measured energy of a peroxide of In, Ga or Zn. In crystals, the enthalpies of making Li₂O₂, SrO₂ and BaO₂ from their metals' oxides and O₂ were compared with measured ones, at 298 K and with r²SCAN's harmonic modes. HSE06's were too high by 0.29 eV for each added O (a root mean square; 49% of their size), which misses our bar of 0.2 eV, DD-PBE0's by 49%, HISS's by 41% and r²SCAN's by 27%. HSE06's changes between metals were off by 17% of the measured changes, within our bar of 50%. HSE06's gap of amorphous InGaZnO₄ is 21% under measured ones, and DD-PBE0's and HISS's are 8 to 9% over.", "cell": {"atoms": "In12 Ga48 Zn12 O102", "side_Å": 12.87, "film's_density_g/cm³": 5.53}, "site": "cell 4, site 108, an O that was chosen at random, apart from its cell's others", "cell's_gap_eV": {"r²SCAN": 1.89, "HSE06": 3.02, "DD-PBE0": 4.16, "HISS": 3.99, "HSE06, relaxed": 3.07}, "calculated_static_permittivity_in_the_correction": 11.9, "charges": [{"charge": "0", "starting_structures": "48", "it_is": "a peroxide ion", "bonds": ["O–O at 1.474 Å"], "its_anions": [{"atom": "O", "its_metals_(and_how_many_O_each_has)": "Ga at 1.92 Å (4 O), Ga at 1.95 Å (5 O)", "Bader_charge_e": -0.75}, {"atom": "O", "its_metals_(and_how_many_O_each_has)": "Ga at 2.03 Å (6 O), Zn at 2.06 Å (5 O)", "Bader_charge_e": -0.67}], "from_the_chosen_site_Å": 4.07, "film's_change": {"furthest_move": "O by 0.28 Å", "bonds_broken": "1 Ga–O"}, "atoms_within_3.5_Å_xyz": "O -0.64 0.05 -0.37; O 0.64 -0.05 0.37; Ga -1.71 1.05 0.88; Ga -0.22 0.84 -2.11; Zn 0.35 -1.02 2.16; Ga 2.29 -0.72 -0.59; O 1.48 0.17 -2.17; O -1.56 -0.21 2.19; O -0.38 2.41 1.35; O 0.11 2.59 -1.45; O -1.25 -0.68 -2.73; Ga -2.06 -1.81 -1.48; O 1.72 -2.51 -1.10; O 3.05 1.14 -0.02; O 0.40 -2.86 1.59; O -3.13 -1.03 -0.14; O 1.45 0.52 2.92; In 1.77 2.85 -0.17; O -1.18 -3.13 -0.54; O 3.12 -1.17 1.05", "its_own_atoms'_wavenumbers_cm⁻¹": [884, 605, 470, 374, 315, 230], "highest_filled_Kohn–Sham_level,_where_it's_over_the_valence_edge_and_lies_at_the_defect,_from_the_conduction_edge_eV": {"HSE06, relaxed": -2.85}, "formation_energy_eV": {"r²SCAN": 0.59, "HSE06": 0.77, "DD-PBE0": 0.74, "HISS": 0.66, "HSE06, relaxed": 0.76}, "to_add_for_a_free_energy_eV": {"against": "0.2 bar of O₂"}}, {"charge": "−1", "starting_structures": "13", "its_anions": [{"atom": "O", "its_metals_(and_how_many_O_each_has)": "Ga at 1.94 Å (5 O), Zn at 2.06 Å (4 O), Zn at 2.23 Å (5 O)", "Bader_charge_e": -0.86, "spin": 0.69}], "atoms_with_at_least_0.1_of_the_hole's_spin": [{"atom": "O", "its_metals_(and_how_many_O_each_has)": "Ga at 1.94 Å (5 O), Zn at 2.06 Å (4 O), Zn at 2.23 Å (5 O)", "Bader_charge_e": -0.86, "spin": 0.69, "is_the_defect's_own_atom": true}, {"atom": "O", "its_metals_(and_how_many_O_each_has)": "Ga at 1.86 Å (4 O), Ga at 1.89 Å (4 O), Ga at 1.91 Å (4 O)", "Bader_charge_e": -1.25, "spin": 0.14, "from_the_first_Å": 2.33, "is_the_defect's_own_atom": false}], "from_the_chosen_site_Å": 2.87, "film's_change": {"furthest_move": "Zn by 1.07 Å", "move_over_0.5_Å": "3 Zn, 1 Ga and 3 O", "bonds_broken": "1 In–O, 4 Ga–O and 3 Zn–O", "bonds_made": "2 Ga–O and 3 Zn–O"}, "atoms_within_3.5_Å_xyz": "O 0.00 0.00 0.00; Ga 1.82 0.42 0.52; Zn -0.16 -0.93 -1.83; Zn -1.07 1.90 0.46; O -0.87 -1.91 1.00; O 0.90 2.26 0.10; Ga -1.72 -0.61 2.11; O 0.01 0.88 -2.65; O 2.08 -1.27 1.42; O -2.48 0.86 1.27; O 2.76 0.16 -1.03; O -0.37 0.28 3.00; Ga 0.70 -2.41 1.86; Ga 0.61 2.62 -1.72; O -1.81 -2.04 -1.78; O 1.04 -2.40 -2.12; O -1.31 2.80 -1.39", "formation_energy_eV": {"r²SCAN": -0.13, "HSE06": -0.03, "DD-PBE0": -0.54, "HISS": -0.59, "HSE06, relaxed": -0.06}, "of_which_the_images'_correction_in_r²SCAN_eV": 0.09, "the_hole_as_it_relaxed_in_HSE06_directly,_with_that_method's_lengths_and_spins": {"its_anions": [{"atom": "O", "its_metals_(and_how_many_O_each_has)": "Ga at 1.94 Å (5 O), Zn at 2.09 Å (4 O), Zn at 2.30 Å (5 O)", "spin": 0.77}], "atoms_with_at_least_0.1_of_the_hole's_spin": [{"atom": "O", "its_metals_(and_how_many_O_each_has)": "Ga at 1.94 Å (5 O), Zn at 2.09 Å (4 O), Zn at 2.30 Å (5 O)", "spin": 0.77, "is_the_defect's_own_atom": true}, {"atom": "O", "its_metals_(and_how_many_O_each_has)": "Ga at 1.85 Å (4 O), Ga at 1.88 Å (4 O), Ga at 1.90 Å (4 O)", "spin": 0.11, "from_the_first_Å": 2.34, "is_the_defect's_own_atom": false}], "from_the_chosen_site_Å": 2.92, "from_the_other_charges'_forms_Å": {"0": 6.5, "−2": 0.4}, "film's_change": {"furthest_move": "Zn by 1.07 Å", "move_over_0.5_Å": "3 Zn, 1 Ga and 3 O", "bonds_broken": "1 In–O, 4 Ga–O and 2 Zn–O", "bonds_made": "2 Ga–O and 3 Zn–O"}, "formation_energy_eV": {"HSE06, relaxed": -0.06}}}, {"charge": "−2", "starting_structures": "39", "it_is": "an oxide ion", "its_anions": [{"atom": "O", "its_metals_(and_how_many_O_each_has)": "Ga at 1.88 Å (5 O), Zn at 1.99 Å (4 O), Zn at 2.06 Å (5 O), Ga at 2.22 Å (5 O)", "Bader_charge_e": -1.3}], "from_the_chosen_site_Å": 2.59, "film's_change": {"furthest_move": "Zn by 1.14 Å", "move_over_0.5_Å": "3 Zn, 1 Ga and 6 O", "bonds_broken": "1 In–O, 4 Ga–O and 3 Zn–O", "bonds_made": "2 Ga–O and 3 Zn–O"}, "atoms_within_3.5_Å_xyz": "O 0.00 0.00 0.00; Ga 1.82 0.37 0.31; Zn -0.05 -0.94 -1.75; Zn -0.91 1.84 0.16; Ga -1.45 -0.66 1.54; O 1.10 2.33 -0.16; O -0.81 -2.31 0.85; O -2.39 0.86 1.03; O -0.27 0.12 2.79; O 2.20 -1.37 1.16; O 0.15 0.79 -2.83; O 2.82 0.13 -1.23; Ga 0.84 -2.55 1.59; Ga 0.77 2.57 -1.98; O -1.66 -2.13 -1.98; O -1.15 2.77 -1.68; O 1.16 -2.39 -2.19; O -3.04 0.31 -1.60", "its_own_atoms'_wavenumbers_cm⁻¹": [543, 457, 394], "highest_filled_Kohn–Sham_level,_where_it's_over_the_valence_edge_and_lies_at_the_defect,_from_the_conduction_edge_eV": {"r²SCAN": -1.29, "HSE06": -2.46, "DD-PBE0": -3.6, "HISS": -3.4, "HSE06, relaxed": -2.49}, "formation_energy_eV": {"r²SCAN": -1.37, "HSE06": -1.64, "DD-PBE0": -2.63, "HISS": -2.64, "HSE06, relaxed": -1.7}, "of_which_the_images'_correction_in_r²SCAN_eV": 0.39, "to_add_for_a_free_energy_eV": {"against": "0.2 bar of O₂"}}], "between_the_charges'_forms_in_r²SCAN_Å": {"0 and −1": 6.4, "0 and −2": 6.2, "−1 and −2": 0.3}, "levels_from_the_conduction_edge_eV": {"(0/−2)": {"r²SCAN": -0.98, "HSE06": -1.2, "DD-PBE0": -1.69, "HISS": -1.65, "HSE06, relaxed": -1.23}, "(0/−1)": {"r²SCAN": -0.72, "HSE06": -0.79, "DD-PBE0": -1.28, "HISS": -1.25, "HSE06, relaxed": -0.82}, "(−1/−2)": {"r²SCAN": -1.24, "HSE06": -1.61, "DD-PBE0": -2.09, "HISS": -2.05, "HSE06, relaxed": -1.64}}, "those_levels_over_the_valence_edge_eV": {"(0/−2)": {"r²SCAN": 0.91, "HSE06": 1.82, "DD-PBE0": 2.48, "HISS": 2.35, "HSE06, relaxed": 1.84}, "(0/−1)": {"r²SCAN": 1.17, "HSE06": 2.23, "DD-PBE0": 2.88, "HISS": 2.75, "HSE06, relaxed": 2.25}, "(−1/−2)": {"r²SCAN": 0.65, "HSE06": 1.41, "DD-PBE0": 2.07, "HISS": 1.95, "HSE06, relaxed": 1.43}}, "correlation_energy_U,_the_second_electron's_level_less_the_first's_eV": {"r²SCAN": -0.52, "HSE06": -0.82, "DD-PBE0": -0.81, "HISS": -0.8, "HSE06, relaxed": -0.82}, "stablest_of_these_charges_at_the_conduction_edge,_before_any_hop": {"r²SCAN": "−2", "HSE06": "−2", "DD-PBE0": "−2", "HISS": "−2", "HSE06, relaxed": "−2"}, "those_methods_agree_on_it": true, "notes": ["At charge −2, this is the form into which it settled while its hops were searched, 0.34 eV under the first search's lowest in r²SCAN.", "At charge −1, the film doesn't go back once the defect is undone, but in r²SCAN stays 0.07 eV over where it began.", "At charge −2, the film doesn't go back once the defect is undone, but in r²SCAN stays 0.05 eV over where it began."], "note_on_the_runs": "A run of rough relaxations has up to four, with the time of all and the steps of the longest.", "run_times": ["rough r²SCAN relaxations of a search, in our DFT code, 43 runs (174 to 175 atoms): 72 to 1,529 s each on 4 vCPUs (AMD EPYC, AMD EPYC 9755, Intel Xeon).", "relaxations with a learned potential, and not DFT, 2 runs (175 atoms): 7 to 8 s each on one shared H100.", "r²SCAN relaxation and single point, in our DFT code, 7 runs (174 to 175 atoms): 241 to 571 s each on 8 vCPUs (AMD EPYC, AMD EPYC 9755, Intel Xeon, Intel Xeon 6975P-C).", "single points in HSE06, DD-PBE0, HISS, with the search for lower states, in our DFT code, 5 runs (175 atoms): 42 to 124 s each on one H100.", "HSE06 relaxation and single point, in our DFT code, 7 runs (175 atoms): 24 to 52 s each on one H100.", "r²SCAN force constants by finite differences, in our DFT code, 4 runs (174 to 175 atoms): 202 to 456 s each on 8 vCPUs (AMD EPYC, AMD EPYC 9755).", "the molecule O₂ in each method, in our DFT code (2 atoms): 68 s on one H200.", "rough r²SCAN relaxations of a search, in our DFT code (174 atoms): 8 s on one H200.", "r²SCAN relaxation and single point, in our DFT code (174 atoms): 13 s on one H200.", "single points in HSE06, DD-PBE0, HISS, with the search for lower states, in our DFT code (174 atoms): 36 s on one H200.", "HSE06 relaxation and single point, in our DFT code (174 atoms): 19 s on one H200.", "single points in r²SCAN, HSE06, DD-PBE0, HISS, with the search for lower states, in our DFT code (174 atoms): 114 s on one H200.", "single points in HSE06, with the search for lower states, in our DFT code (174 atoms): 37 s on one H200."]}